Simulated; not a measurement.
{"material": "amorphous SiO₂/largely crystalline HfO₂ with an oxide layer of Zr, at 10.9×10¹⁴ cations/cm²", "family": "thinner and thicker dipole layers between amorphous silica and largely crystalline hafnia", "design": {"dopant": "Zr", "codopant": null, "share": 50, "cations": 12}, "added_cations_1e14_per_cm2": {"Zr": 10.88}, "method": "Learned potentials made this structure. NEP89 quenched the two films, and PET-MAD relaxed them, and then, with every mass set to 25 u, melted the middle of the stack at 5000 K, held it at 3200 K for 4.5 ps, cooled it to 1400 K in 9 ps and then to 100 K, and relaxed it. r²SCAN at 500 eV (PAW, Γ point, dipole correction) then relaxed it for up to 12 steps, towards 0.12 eV/Å. Atoms tagged 0 stayed where the potentials put them, and those tagged 2 moved as one body. The undoped stacks' and crystalline oxides' values were calculated beforehand in the DFT code, with the same PAW files. A threshold shift is the vacuum step of a blank, which is the same stack with a layer of HfO₂, less this stack's. The blank's layer has as many cations as this one. What HSE06 adds to the blank is taken from a blank with eight. No cell was tested for whether bonds still join the silica to the hafnia.", "check_against_measurements": "At this dose the method failed its check. With La, Al and Y, mean shifts from the blank were 0.37 V off, where predicting no shift gives 0.29, though the three came out in the measured order. From the stack with no layer, which wasn't the check's zero, they were 0.20 V off. The measured values were interpolated or scaled from other doses, and the other elements and quantities are unchecked at this one. No measured shift was compared for Zr.", "limits": "There is no silicon channel, gate metal or fixed charge, and the layer was put at the interface by hand. The potentials have no explicit long-range electrostatics. PET-MAD's energies favour large dipoles more than r²SCAN's do, so it probably exaggerates differences between layers. The slab's free faces can set its gap. The melt's height is fixed by an assumed volume for each oxide, which the added thickness mostly repeats.", "note": "This is one small glass. Its step scatters from glass to glass by 0.6 to 1.2 V, depending on the layer, so only the mean of many is a prediction. A state's shares are as the DFT code divides it among the atoms, and another division would give other shares.", "zero_of_the_shifts": "The blank only adds HfO₂ to HfO₂, which should shift nothing, yet its vacuum step lies 0.41 ± 0.05 V from that of the stack with no layer, for an unknown cause. So the zero of these shifts is unsure by about that much, and those from the blank were mostly more negative than the measured ones. This layer's mean shift is negative from the blank and positive from the stack with no layer, so the calculation doesn't show which way it moves a threshold.", "threshold_shift_of_all_cells_V": {"mean": -0.118, "standard_error": 0.066, "cells": 128, "mean_from_the_stack_with_no_layer": 0.292}, "r2SCAN": {"vacuum_step_hafnia_less_silica_eV": -1.778, "slab_gap_eV": 4.192, "highest_filled_state_shares": {"Si": 0.01, "O": 0.95, "Hf": 0.01, "Zr": 0.03}, "lowest_empty_state_shares": {"Si": 0.0, "O": 0.34, "Hf": 0.09, "Zr": 0.57}, "threshold_shift_V": 1.073, "largest_force_left_eV_per_angstrom": 0.074, "dopants": {"Zr": {"effective_coordination_number": 5.14, "oxygen_bond_angstrom": 2.075, "share_of_its_oxygens_on_Si": 0.3, "share_of_its_oxygens_on_Hf": 0.51}}, "Si_O_Si_bridges": 41, "oxygens_on_one_Si": 14, "O_O_bonds": 0}, "structure_from_the_learned_potentials": {"cell_angstrom": [10.5, 10.5, 30.0], "elements": "Si Si O O Si O Si O O O O O Si O O O Si O O O O Si O O Si O O O O O Si O O O O O O Si O O Si O O O Si O O O O O O Si O Si O O O Si O Si Si O Si Si Si Si Si O Si O Si O O O O Hf O Hf O O Hf O O Hf Hf Hf O Hf Hf O Hf O O O O O O O O Hf Hf O O O Hf Hf O Hf O O O O O Hf O O Hf Hf O O O Hf O O O O O Hf O O O Hf Hf O O O O Hf Hf Hf O O O O O O O Zr O Zr O O O O O O O Zr Zr O O O Zr O Zr O O Zr O O O Zr Zr Zr O O Zr O O Zr", "tags": "111011001010100101001111001110011000111011100111001000000111101000000110222122221111121121111222212122212212221121122211112111211122212211212121111111111111111111111111111111111111", "positions_angstrom": [[7.449, 7.817, 15.101], [9.842, 5.487, 10.589], [9.77, 6.967, 9.812], [8.092, 8.083, 7.497], [0.193, 2.855, 8.857], [6.928, 7.356, 9.957], [3.524, 4.917, 7.522], [3.116, 3.634, 6.578], [0.307, 0.659, 12.374], [4.098, 6.416, 5.03], [3.836, 5.529, 11.816], [0.769, 2.7, 5.601], [1.119, 0.456, 13.759], [2.774, 8.664, 6.0], [2.64, 6.227, 7.163], [7.477, 2.172, 9.552], [5.498, 5.743, 5.662], [0.096, 4.288, 9.692], [1.29, 6.825, 5.074], [4.812, 10.078, 5.594], [5.443, 9.57, 9.794], [4.262, 5.547, 10.243], [10.466, 5.753, 12.039], [3.361, 0.429, 10.607], [6.309, 0.128, 5.788], [5.06, 5.32, 7.169], [5.489, 7.983, 11.989], [3.058, 7.833, 13.749], [3.393, 4.722, 9.138], [6.863, 2.955, 7.232], [2.055, 2.389, 6.557], [5.097, 1.596, 8.966], [0.949, 9.456, 14.346], [10.346, 6.828, 7.416], [1.585, 2.335, 8.115], [8.13, 5.674, 8.51], [1.433, 4.272, 13.842], [7.72, 2.216, 11.165], [5.164, 0.435, 12.535], [6.619, 6.899, 5.606], [9.849, 1.35, 11.32], [10.466, 1.545, 9.827], [4.326, 7.133, 9.801], [3.594, 10.123, 8.029], [2.75, 7.057, 5.769], [8.24, 5.159, 10.941], [5.801, 4.977, 10.05], [9.216, 2.843, 11.571], [6.418, 1.572, 5.029], [9.166, 7.465, 5.175], [6.664, 2.837, 12.186], [3.431, 10.082, 6.423], [10.021, 4.987, 5.664], [7.791, 7.989, 5.889], [2.642, 0.963, 6.059], [6.151, 4.342, 5.055], [6.517, 0.387, 7.374], [1.85, 8.194, 14.749], [8.218, 1.101, 16.3], [4.35, 0.197, 9.337], [3.695, 0.979, 12.107], [9.66, 3.036, 7.584], [7.199, 5.743, 9.847], [9.029, 7.041, 8.336], [10.364, 6.546, 5.805], [6.956, 3.012, 5.598], [6.589, 1.735, 8.259], [8.534, 3.008, 5.202], [9.867, 3.431, 6.01], [3.613, 2.585, 12.129], [5.534, 8.079, 10.367], [7.341, 9.453, 5.336], [6.03, 7.35, 24.965], [8.422, 9.099, 22.957], [3.222, 0.35, 24.912], [8.209, 2.123, 20.821], [5.701, 2.1, 23.154], [9.839, 0.346, 23.443], [6.029, 0.35, 24.965], [3.173, 9.101, 22.955], [1.439, 6.197, 16.781], [2.91, 0.53, 17.167], [1.486, 5.7, 18.896], [3.166, 2.179, 20.903], [0.244, 3.904, 19.412], [7.174, 9.099, 24.542], [1.835, 7.203, 20.947], [0.204, 0.182, 19.596], [4.588, 7.35, 23.438], [1.215, 2.87, 17.789], [0.229, 7.331, 19.564], [9.878, 2.091, 19.582], [6.777, 9.205, 19.246], [5.701, 5.599, 23.153], [3.172, 2.101, 22.956], [0.78, 0.347, 24.968], [3.172, 5.603, 22.956], [6.917, 4.563, 16.093], [8.47, 3.851, 24.917], [8.1, 5.457, 20.886], [1.926, 5.597, 24.543], [6.029, 3.851, 24.966], [0.45, 9.098, 23.155], [4.332, 0.357, 21.328], [7.175, 5.599, 24.543], [1.925, 2.098, 24.543], [7.29, 1.588, 18.941], [7.174, 2.099, 24.543], [0.78, 3.848, 24.971], [3.221, 3.85, 24.911], [9.378, 5.479, 19.274], [10.231, 7.127, 17.567], [8.422, 2.101, 22.959], [5.534, 7.419, 19.381], [1.375, 9.007, 19.325], [3.222, 7.35, 24.914], [9.838, 7.348, 23.443], [4.589, 3.851, 23.439], [7.016, 0.411, 21.128], [9.642, 3.928, 21.301], [8.776, 3.474, 17.438], [3.108, 5.554, 20.679], [0.45, 5.598, 23.156], [7.022, 7.208, 20.843], [8.767, 3.994, 14.128], [9.548, 7.386, 21.259], [0.449, 2.098, 23.158], [5.58, 0.44, 19.596], [4.234, 3.897, 21.372], [1.861, 3.748, 20.547], [0.782, 7.348, 24.968], [1.926, 9.096, 24.542], [9.838, 3.847, 23.444], [1.843, 0.581, 20.706], [8.471, 7.35, 24.918], [8.471, 0.348, 24.916], [7.113, 3.787, 20.729], [8.059, 9.059, 20.921], [4.589, 0.351, 23.44], [8.006, 10.064, 17.671], [5.7, 9.101, 23.152], [9.562, 0.197, 21.297], [8.422, 5.602, 22.958], [7.675, 8.527, 16.567], [0.558, 1.483, 14.89], [8.578, 6.618, 15.123], [5.024, 4.84, 14.007], [3.216, 2.451, 17.207], [2.407, 8.206, 16.299], [6.206, 0.142, 14.144], [6.355, 2.114, 14.952], [10.119, 0.316, 17.626], [4.37, 5.738, 19.139], [8.324, 0.67, 11.434], [6.918, 6.106, 18.244], [5.996, 7.034, 14.936], [0.901, 6.885, 14.842], [4.664, 6.837, 13.313], [8.665, 5.623, 17.08], [7.465, 9.066, 14.065], [4.225, 9.257, 19.243], [2.658, 0.521, 13.28], [2.874, 9.074, 20.798], [4.832, 9.772, 15.121], [3.271, 3.734, 13.678], [5.84, 0.278, 17.444], [0.024, 4.884, 16.232], [4.109, 9.454, 16.933], [4.935, 7.598, 17.398], [4.13, 1.875, 19.201], [5.068, 3.452, 17.412], [6.844, 3.784, 13.98], [5.189, 5.547, 16.937], [6.88, 2.574, 17.045], [3.408, 2.613, 15.267], [9.26, 9.132, 19.271], [10.134, 2.016, 16.573], [3.231, 5.316, 16.442], [4.342, 7.406, 21.183], [10.277, 5.31, 13.964]]}, "structure_after_r2SCAN": {"cell_angstrom": [10.5, 10.5, 30.0], "elements": "Si Si O O Si O Si O O O O O Si O O O Si O O O O Si O O Si O O O O O Si O O O O O O Si O O Si O O O Si O O O O O O Si O Si O O O Si O Si Si O Si Si Si Si Si O Si O Si O O O O Hf O Hf O O Hf O O Hf Hf Hf O Hf Hf O Hf O O O O O O O O Hf Hf O O O Hf Hf O Hf O O O O O Hf O O Hf Hf O O O Hf O O O O O Hf O O O Hf Hf O O O O Hf Hf Hf O O O O O O O Zr O Zr O O O O O O O Zr Zr O O O Zr O Zr O O Zr O O O Zr Zr Zr O O Zr O O Zr", "tags": "111011001010100101001111001110011000111011100111001000000111101000000110222122221111121121111222212122212212221121122211112111211122212211212121111111111111111111111111111111111111", "positions_angstrom": [[7.723, 7.676, 14.917], [9.891, 5.471, 10.547], [9.78, 6.965, 9.804], [8.092, 8.083, 7.497], [0.189, 2.819, 8.841], [6.971, 7.312, 9.995], [3.524, 4.917, 7.522], [3.116, 3.634, 6.578], [0.383, 0.511, 12.259], [4.098, 6.416, 5.03], [3.973, 5.411, 11.833], [0.769, 2.7, 5.601], [1.234, 0.29, 13.621], [2.774, 8.664, 6.0], [2.64, 6.227, 7.163], [7.539, 2.114, 9.514], [5.498, 5.743, 5.662], [0.112, 4.249, 9.673], [1.29, 6.825, 5.074], [4.812, 10.078, 5.594], [5.504, 9.511, 9.721], [4.325, 5.484, 10.241], [10.588, 5.713, 11.96], [3.393, 0.289, 10.569], [6.309, 0.128, 5.788], [5.06, 5.32, 7.169], [5.57, 8.011, 11.993], [3.173, 7.726, 13.624], [3.418, 4.704, 9.139], [6.863, 2.955, 7.232], [2.055, 2.389, 6.557], [5.122, 1.574, 9.001], [1.032, 9.299, 14.226], [10.346, 6.828, 7.416], [1.585, 2.335, 8.115], [8.13, 5.674, 8.51], [1.587, 4.135, 13.689], [7.762, 2.131, 11.119], [5.294, 0.376, 12.397], [6.619, 6.899, 5.606], [9.883, 1.231, 11.265], [10.45, 1.473, 9.762], [4.374, 7.08, 9.85], [3.594, 10.123, 8.029], [2.75, 7.057, 5.769], [8.298, 5.133, 10.949], [5.857, 4.915, 10.032], [9.26, 2.726, 11.551], [6.418, 1.572, 5.029], [9.166, 7.465, 5.175], [6.692, 2.772, 12.098], [3.431, 10.082, 6.423], [10.021, 4.987, 5.664], [7.791, 7.989, 5.889], [2.642, 0.963, 6.059], [6.151, 4.342, 5.055], [6.517, 0.387, 7.374], [1.962, 8.053, 14.629], [8.442, 0.919, 16.113], [4.399, 0.144, 9.313], [3.792, 0.865, 12.033], [9.66, 3.036, 7.584], [7.241, 5.707, 9.86], [9.029, 7.041, 8.336], [10.364, 6.546, 5.805], [6.956, 3.012, 5.598], [6.589, 1.735, 8.259], [8.534, 3.008, 5.202], [9.867, 3.431, 6.01], [3.68, 2.467, 12.006], [5.581, 8.052, 10.369], [7.341, 9.453, 5.336], [6.284, 7.122, 24.746], [8.676, 8.871, 22.739], [3.477, 0.121, 24.694], [8.464, 1.884, 20.605], [5.955, 1.872, 22.935], [10.093, 0.118, 23.224], [6.284, 0.122, 24.747], [3.427, 8.872, 22.737], [1.646, 6.002, 16.607], [3.173, 0.297, 16.899], [1.733, 5.484, 18.706], [3.424, 1.957, 20.681], [0.5, 3.693, 19.214], [7.428, 8.871, 24.324], [2.093, 6.976, 20.744], [0.464, -0.032, 19.383], [4.842, 7.121, 23.22], [1.452, 2.636, 17.604], [0.478, 7.119, 19.377], [10.138, 1.878, 19.399], [7.023, 8.976, 19.038], [5.955, 5.371, 22.934], [3.426, 1.872, 22.737], [1.035, 0.118, 24.75], [3.426, 5.374, 22.738], [7.13, 4.366, 15.958], [8.725, 3.622, 24.698], [8.349, 5.225, 20.677], [2.18, 5.368, 24.325], [6.284, 3.622, 24.748], [0.705, 8.87, 22.937], [4.588, 0.127, 21.113], [7.429, 5.37, 24.325], [2.18, 1.869, 24.325], [7.559, 1.32, 18.727], [7.429, 1.87, 24.325], [1.034, 3.619, 24.753], [3.475, 3.621, 24.693], [9.619, 5.261, 19.071], [10.448, 6.926, 17.398], [8.676, 1.872, 22.74], [5.782, 7.195, 19.163], [1.623, 8.785, 19.138], [3.476, 7.122, 24.696], [10.092, 7.119, 23.225], [4.843, 3.622, 23.22], [7.266, 0.178, 20.921], [9.9, 3.724, 21.093], [8.968, 3.276, 17.294], [3.361, 5.326, 20.459], [0.704, 5.369, 22.938], [7.274, 6.975, 20.628], [8.938, 3.813, 14.045], [9.797, 7.162, 21.055], [0.704, 1.87, 22.94], [5.817, 0.201, 19.387], [4.494, 3.672, 21.149], [2.121, 3.522, 20.335], [1.036, 7.119, 24.75], [2.181, 8.868, 24.324], [10.092, 3.619, 23.226], [2.105, 0.368, 20.481], [8.725, 7.122, 24.699], [8.725, 0.12, 24.697], [7.379, 3.549, 20.49], [8.306, 8.83, 20.707], [4.844, 0.123, 23.222], [8.281, 9.885, 17.491], [5.954, 8.872, 22.934], [9.823, -0.031, 21.088], [8.676, 5.373, 22.74], [7.944, 8.353, 16.39], [0.733, 1.355, 14.73], [8.803, 6.433, 14.957], [5.206, 4.76, 14.01], [3.434, 2.217, 16.968], [2.585, 8.036, 16.151], [6.472, -0.014, 13.889], [6.566, 1.929, 14.792], [10.353, 0.146, 17.433], [4.601, 5.52, 18.91], [8.34, 0.573, 11.412], [7.145, 5.906, 18.056], [6.268, 6.916, 14.778], [1.05, 6.72, 14.712], [4.828, 6.784, 13.293], [8.872, 5.421, 16.927], [7.77, 8.917, 13.876], [4.47, 9.031, 19.02], [2.78, 0.341, 13.187], [3.134, 8.852, 20.58], [5.145, 9.538, 14.886], [3.443, 3.684, 13.506], [6.068, 0.07, 17.244], [0.232, 4.669, 16.096], [4.388, 9.237, 16.695], [5.156, 7.37, 17.18], [4.373, 1.63, 18.979], [5.262, 3.233, 17.199], [7.009, 3.664, 13.89], [5.38, 5.327, 16.716], [7.086, 2.355, 16.876], [3.601, 2.474, 15.043], [9.514, 8.928, 19.069], [10.319, 1.874, 16.399], [3.426, 5.138, 16.226], [4.599, 7.18, 20.963], [10.429, 5.145, 13.842]]}, "run_times": ["melt and quench of 2 cells with the learned potential PET-MAD, 64 runs (180 atoms): 3,702 to 5,894 s each on 4 vCPUs (AMD EPYC, Intel Xeon).", "r²SCAN relaxation, 128 runs (180 atoms): 91 to 1,520 s each on 16 vCPUs (AMD EPYC, Intel Xeon).", "HSE06 single point, 4 runs (180 atoms): 464 to 622 s each on 16 vCPUs (AMD EPYC)."]}